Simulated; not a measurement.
{"formula": "EuPtSi", "space_group": "P2_13", "property": "shifts of the vibrations at Γ with pressure", "method": {"name": "harmonic modes at Γ, from force constants by displacements in r²SCAN, in cells with 2% less and more volume, with the shape and atoms relaxed, in the same magnetic order", "program": "The DFT code, with our own scripts for the modes and their slopes", "known_error": "In our only test on a metal, Sb, the slope was nearly twice the measured one, while in 14 insulators without moments, half of 62 measured slopes, all under 10 cm⁻¹ per GPa, were met within 0.4."}, "notes": ["A Grüneisen parameter is −d ln ν/d ln V, and a slope is that times the frequency over the bulk modulus, both at zero pressure and 0 K.", "In our tests, two codes' Grüneisen parameters differed by up to 0.15 for lines above 170 cm⁻¹, and mostly by up to 0.4 for those from 90 to 150, and none under 90 was compared. For a line near 90 cm⁻¹ that pressure softens fast, they were −5.9 and −4.4.", "In our tests on 20 non-magnetic metals in r²SCAN, 1.5 times the k-points along each axis changed the highest line's Grüneisen parameter by 3% or less in 18, and by 10 and 14% in the other two.", "The k-points can move a metal's low modes far: in our tests a denser mesh raised one by half in one metal, and made a large imaginary one real in another.", "The values leave out spin–orbit coupling.", "The remaining notes are on the crystal's structure and ground state.", "r²SCAN puts Eu's filled 4f levels too high, which narrows the gap of a compound of divalent Eu or closes it, and its volume can be 5% too small.", "r²SCAN can choose the wrong magnetic order in a metal."], "caution": "Some of these results are doubtful; see the notes after them.", "values": {"highest_mode_slope_cm-1_per_GPa": 6.0, "highest_mode_gruneisen_parameter": 1.39, "least_gruneisen_parameter_of_modes_from_50_cm-1": -0.2, "modes": [{"frequency_cm-1": 56, "symmetry": "E", "allowed_in": "Raman", "gruneisen_parameter": -0.2, "slope_cm-1_per_GPa": -0.1, "kinetic_energy_and_motion": "Pt 64%, Eu 27%"}, {"frequency_cm-1": 64, "symmetry": "A", "allowed_in": "Raman", "gruneisen_parameter": 1.5, "slope_cm-1_per_GPa": 1.0, "kinetic_energy_and_motion": "Eu 94%"}, {"frequency_cm-1": 77, "symmetry": "A", "allowed_in": "Raman", "gruneisen_parameter": 1.2, "slope_cm-1_per_GPa": 1.0, "kinetic_energy_and_motion": "Pt 95%"}, {"frequency_cm-1": 78, "symmetry": "T", "allowed_in": "Raman and infrared", "gruneisen_parameter": 1.2, "slope_cm-1_per_GPa": 1.0, "kinetic_energy_and_motion": "Eu 56%, Pt 40%"}, {"frequency_cm-1": 88, "symmetry": "T", "allowed_in": "Raman and infrared", "gruneisen_parameter": 1.9, "slope_cm-1_per_GPa": 1.8, "kinetic_energy_and_motion": "Eu 88%"}, {"frequency_cm-1": 91, "symmetry": "T", "allowed_in": "Raman and infrared", "gruneisen_parameter": 0.6, "slope_cm-1_per_GPa": 0.6, "kinetic_energy_and_motion": "Eu 61%, Pt 38%"}, {"frequency_cm-1": 92, "symmetry": "E", "allowed_in": "Raman", "gruneisen_parameter": 2.0, "slope_cm-1_per_GPa": 2.0, "kinetic_energy_and_motion": "Eu 73%, Pt 25%"}, {"frequency_cm-1": 100, "symmetry": "T", "allowed_in": "Raman and infrared", "gruneisen_parameter": 1.8, "slope_cm-1_per_GPa": 2.0, "kinetic_energy_and_motion": "Eu 50%, Pt 49%"}, {"frequency_cm-1": 135, "symmetry": "T", "allowed_in": "Raman and infrared", "gruneisen_parameter": 1.3, "slope_cm-1_per_GPa": 1.9, "kinetic_energy_and_motion": "Pt 93%"}, {"frequency_cm-1": 192, "symmetry": "A", "allowed_in": "Raman", "gruneisen_parameter": 0.99, "slope_cm-1_per_GPa": 2.0, "kinetic_energy_and_motion": "Si 99%"}, {"frequency_cm-1": 214, "symmetry": "T", "allowed_in": "Raman and infrared", "gruneisen_parameter": 0.95, "slope_cm-1_per_GPa": 2.2, "kinetic_energy_and_motion": "Si 93%"}, {"frequency_cm-1": 384, "symmetry": "E", "allowed_in": "Raman", "gruneisen_parameter": 1.63, "slope_cm-1_per_GPa": 6.7, "kinetic_energy_and_motion": "Si 89%; stretches Pt–Si"}, {"frequency_cm-1": 389, "symmetry": "T", "allowed_in": "Raman and infrared", "gruneisen_parameter": 1.55, "slope_cm-1_per_GPa": 6.5, "kinetic_energy_and_motion": "Si 90%; stretches Pt–Si"}, {"frequency_cm-1": 402, "symmetry": "T", "allowed_in": "Raman and infrared", "gruneisen_parameter": 1.39, "slope_cm-1_per_GPa": 6.0, "kinetic_energy_and_motion": "Si 98%; stretches Pt–Si"}], "bulk_modulus_GPa": 93}, "structure": {"cell": {"a": 6.419}, "sites": [["Eu", "4a", 0.1241, 0.1241, 0.1241], ["Pt", "4a", 0.8336, 0.8336, 0.8336], ["Si", "4a", 0.4153, 0.4153, 0.4153]], "relaxed_in": "r²SCAN", "starting_structure": "a calculated one from the Materials Project"}, "ground_state": {"method": "r²SCAN", "program": "dft", "energy_above_hull_meV_per_atom": 0, "magnetic_order": "ferromagnetic", "kind_of_order_is_decided_in_this_method": false}, "notes_on_the_results": {"notes": ["If it's really a metal, free electrons largely hide the infrared lines.", "A separate calculation of its harmonic spectrum, by frozen waves, found no imaginary mode at its own wavevectors.", "The remaining notes are on the crystal's structure and ground state.", "Learned potentials relaxed some other structures of this formula and put them higher, and DFT didn't calculate them, so one may still be lower.", "The magnetic order is undecided, since the lowest states are too close to rank with confidence.", "Spin–orbit coupling takes the ground state's density of states at the Fermi level from 0.50 to 1.16 per eV per atom. So large a change may come from a sharp peak, and is then unreliable."]}, "run_times": {"this_property": ["r²SCAN relaxation in a fixed cell, 3 runs (12 atoms, 432 k-points, spin-polarised): from 45 s (2 steps) to 57 s (4 steps) on 16 vCPUs (AMD EPYC), summing to 2.6 min.", "r²SCAN finite-difference Γ-point phonons with their ground state, 3 runs (12 atoms, 432 k-points, spin-polarised): 7.4 to 18 min each on 16 vCPUs, summing to 41 min.", "Together these used 12 vCPU-hours."]}}